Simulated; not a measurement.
{"fragment": "HfI4", "formula": "HfI4", "face": "HfSi(210)", "about": "Part of a network of reactions for the thermal atomic layer deposition of HfSi on itself. The slab was cut from the crystal at rev-vdW-DF2's lattice (a = 6.878, b = 3.778, c = 5.234 Å), and is 6.0 Å thick, with its lowest 42% of atoms held and Si outermost. In rev-vdW-DF2 it had the lowest surface energy of 39 endings of 9 low-index faces that aren't polar, each in its smallest cell, at chemical potentials midway between those of the film's equilibria with its two neighbouring solids. In rev-vdW-DF2's tests of this slab with Cl, CO and an adatom, a finer k-mesh than the energies' moved an energy of adsorption by up to 0.004 eV (0.2%), a wider cell (where the site was the same) by 0.009 eV (0.5%), and more held layers by 0.07 eV (4.1%), where the percentages are of those energies' mean size.", "method": "Plane-wave PAW DFT. rev-vdW-DF2 made the structures and vibrations, from starts that learned potentials proposed, and r²SCAN+rVV10, optB88-vdW and RPBE are single points on those structures. optB88-vdW is close kin to rev-vdW-DF2, so their agreement shows little, and RPBE has no dispersion, so it binds large fragments too weakly. A star marks what is adsorbed. Each fragment is alone in its cell on a clean face, where a film that grows is crowded and rough. Energies are electronic, with no zero-point energy unless they say so. The slab is Hf24Si24, with its lowest 20 atoms held, in a cell of 1.07 nm² by 22.5 Å, with a dipole correction. Its k-mesh is 2×2 shifted for structures and 3×3 for energies, which are extrapolated from a Gaussian smearing of 0.2 eV. Each energy had a search for lower electronic states. rev-vdW-DF2's also tested for a magnet, and the other methods have spin only where it found one. Free molecules and solids were relaxed in rev-vdW-DF2 too, in cells and meshes of their own, and each method has one cutoff for them and the slab. Atoms count as bonded within 1.22 times the sum of their covalent radii plus 0.1 Å, and hollows of different stacking aren't told apart. Wavenumbers are with the slab held still, so by the reduced mass the stretch of a bond to one of its atoms is too low, by up to about half where that atom is much the lighter.", "search": "The learned potential PET-MAD relaxed 112 starts, which were made by bringing the free molecule down onto the face, and as that could put its centre on the slab, 72 more that were docked. It then tried 96 changes to the lowest. Another learned potential relaxed 144 more starts. DFT relaxed 4 of the proposed structures.", "known_errors": ["Against 9 binding energies of H, O and small molecules on Ru, Rh and Ir, derived from measurements, the mean absolute error was 0.33 eV (29% of the mean size) in rev-vdW-DF2, 0.49 (43%) in r²SCAN+rVV10, 0.33 (29%) in optB88-vdW and 0.29 (25%) in RPBE. In rev-vdW-DF2, all of them were too strong. RPBE's error is mostly that of NH₃ and two alkanes, which it binds too weakly or not at all. In rev-vdW-DF2, 7 differences between them of over 0.2 eV (0.61 on average) were 25% off, and 100% had the right sign. So rev-vdW-DF2 missed our pass mark (0.2 eV and 25%, with differences under 50% off and 85% right in sign). Trends between faces are barely tested. No measured case had a halogen, a precursor or a large ligand, or was on Mo or a compound.", "In all 26 whole reactions that were checked against tabulated enthalpies (of metal halides, carbonyls and RuO₄), all four methods put the way from the gaseous precursor to the film too far uphill, by a mean 1.6 to 1.9 eV a molecule (47% to 57% of the mean size). Their spread doesn't show this error, and how it's shared among the steps is unknown.", "A random 75 early fragments were searched again, about three times as hard and from another seed. In rev-vdW-DF2 that found a state over 0.1 eV lower (3% of a mean formation energy) in 6 of them, by at most 0.8 eV. The larger ones among them had had about 50 to 65 starts on PET-MAD, where later ones have 112."], "first_starts_that_became_something_else_on_PET-MAD": {"HfI3* + I*": 4}, "adsorption_energy_eV": {"reaction": "HfI4(g) → HfI4*", "rev-vdW-DF2": -3.42, "r²SCAN+rVV10": -3.56, "optB88-vdW": -3.4, "RPBE": -1.46, "range": "2.10 eV, 71% of their mean size (0.16 eV without RPBE)", "signs": "agree"}, "formation_energy_eV": {"reaction": "Hf(solid) + 4 HI(g) → HfI4* + 2 H2(g)", "rev-vdW-DF2": -8.39, "r²SCAN+rVV10": -8.87, "optB88-vdW": -8.63, "RPBE": -6.42, "range": "2.45 eV, 30% of their mean size (0.48 eV without RPBE)", "signs": "agree"}, "desorption": {"about": "Whole, by detailed balance with an ideal gas, assuming that every collision sticks with no barrier, on 15 sites a nm². It may react sooner. The adsorbate's atoms vibrate harmonically on a rigid slab, with imaginary modes and those under 50 cm⁻¹ raised to that, which understates the entropy of what is loosely bound.", "°C": [200, 300, 400], "rev-vdW-DF2_zero_point_change_on_adsorbing_eV": 0.01, "free_energy_of_adsorption_at_10_Pa_eV": {"rev-vdW-DF2": [-2.0, -1.72, -1.44], "r²SCAN+rVV10": [-2.14, -1.86, -1.58], "optB88-vdW": [-1.98, -1.7, -1.42], "RPBE": [-0.04, 0.24, 0.52]}, "log10_rate_constant_per_s": {"rev-vdW-DF2": [-17.8, -11.7, -7.4], "r²SCAN+rVV10": [-19.3, -12.9, -8.5], "optB88-vdW": [-17.6, -11.5, -7.2], "RPBE": [3.1, 5.6, 7.3], "range": [22.4, 18.5, 15.8], "range_without_RPBE": [1.7, 1.4, 1.3]}}, "in_rev-vdW-DF2": {"bonded": "Hf to 2 Hf and 2 Si; I to 1 Hf (×3); I to 2 Hf", "bonds_to_the_slab_Å": {"Hf1–Si(s)": [2.57, 2.89], "Hf1–Hf(s)": [3.15, 3.79], "I2–Hf(s)": [2.97], "I3–Hf(s)": [2.97], "I4–Hf(s)": [3.17, 3.17], "I5–Hf(s)": [3.05]}, "own_bonds_Å": {"Hf1–I2": 2.89, "Hf1–I3": 2.88, "Hf1–I4": 3.04, "Hf1–I5": 2.95}, "bader_charge_e": -0.67, "bader_charges_e": {"Hf1": 1.51, "I2": -0.55, "I3": -0.55, "I4": -0.53, "I5": -0.54}, "work_function_eV": {"clean": 4.4, "with_it": 4.44}, "d_band_centre_of_the_bonded_atoms_when_clean_eV": 1.39, "largest_move_of_a_slab_atom_Å": 0.27, "wavenumbers_cm-1": "27 31 41 50 58 64 71 79 86 90 90 106 123 136 153", "poses_and_their_eV_above_it_on_the_structures_mesh": [["Hf to 2 Hf and 2 Si; I to 1 Hf (×3); I to 2 Hf", 0.0], ["Hf to 2 Hf and 2 Si; I to 2 Hf; I to 1 Hf (×3)", 0.0], ["Hf to 4 Hf and 2 Si; I to 1 Hf (×3); I to 2 Hf", 0.04]], "structure_Å": "Hf1 0.00 0.00 1.79; I2 2.53 -1.07 2.68; I3 0.70 2.66 2.64; I4 -2.87 0.98 2.09; I5 -1.43 -2.44 2.64; Si(s) 1.09 0.66 -0.81; Hf(s) -1.64 0.68 -0.82; Hf(s) 2.88 -1.37 -0.26; Si(s) 0.16 -1.53 -0.27; Hf(s) 0.53 3.20 -0.27; Hf(s) -4.57 2.05 -0.35; Hf(s) -2.25 -2.61 -0.29"}, "run_times": ["a search for a fragment's poses with the learned potential PET-MAD (53 atoms): 503 s on 16 vCPUs (AMD EPYC).", "relaxations with a learned potential, and not DFT (53 atoms): 24 s on one shared H100.", "rev-vdW-DF2 relaxation of a slab, 5 runs (48 to 53 atoms): 69 to 320 s each on 16 vCPUs (AMD EPYC, Intel Xeon).", "rev-vdW-DF2 single point on a slab, with a search for lower electronic states, 4 runs (48 to 53 atoms): 25 to 584 s each on 16 vCPUs (Intel Xeon).", "r²SCAN+rVV10 single point on a slab, with a search for lower electronic states, 2 runs (48 to 53 atoms): 90 to 103 s each on 16 vCPUs (AMD EPYC).", "optB88-vdW single point on a slab, with a search for lower electronic states, 2 runs (48 to 53 atoms): 50 to 67 s each on 16 vCPUs (AMD EPYC, Intel Xeon).", "RPBE single point on a slab, with a search for lower electronic states, 2 runs (48 to 53 atoms): 24 to 30 s each on 16 vCPUs (AMD EPYC).", "rev-vdW-DF2 force constants of an adsorbate by finite differences in the DFT code (53 atoms): 556 s on 16 vCPUs (Intel Xeon)."]}